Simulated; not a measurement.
{"formula": "AlTiNbO6", "space_group": "P4_2nm", "property": "Pockels effect", "method": {"name": "r²SCAN perturbation theory for χ⁽²⁾, the Raman tensors, the Born charges and the vibrations at Γ, in a clamped cell at 0 K and at low optical frequency", "program": "The DFT code, with our own scripts for combining those by Veithen, Gonze and Ghosez's formula", "known_error": "In our tests of χ⁽²⁾, from which the electrons' part follows, on 17 crystals with gaps over 1.5 eV in r²SCAN, a main entry was typically 15% from the one measured with infrared light and at worst 3 times it, in NaNO₂, and small entries were far rougher."}, "notes": ["The electrons' response keeps r²SCAN's own gap, which is about 2.4 eV on its k-mesh, though a mesh can miss the band edges. The electrons' part of r doesn't rest on the vibrations, and is given for its own best directions.", "The remaining notes are on the crystal's structure and ground state.", "The gap in r²SCAN is typically 20 to 30% too narrow, by our tests."], "values": {"largest_r_pm_per_V": null, "largest_n3r_pm_per_V": null, "largest_n3r_over_the_permittivity_along_the_field_pm_per_V": null, "largest_electrons_part_pm_per_V": 0.48, "refractive_indices_for_light_polarised": {"across c": 2.303, "along c": 2.471}}, "structure": {"cell": {"a": 4.578, "c": 8.86}, "sites": [["Al", "2a", 0, 0, 0], ["Ti", "2a", 0, 0, 0.3308], ["Nb", "2a", 0, 0, 0.666], ["O", "4c", 0.1913, 0.1913, 0.1625], ["O", "4c", 0.1953, 0.1953, 0.8384], ["O", "4c", 0.2006, 0.2006, 0.4989]], "relaxed_in": "r²SCAN", "starting_structure": "a guess, made by putting other elements into a known structure and scaling its cell"}, "ground_state": {"method": "r²SCAN", "program": "dft", "energy_above_hull_meV_per_atom": 36, "magnetic_order": "none"}, "notes_on_the_results": {"notes": ["No r is given. A vibration at Γ is imaginary, at 92i cm⁻¹, so in r²SCAN the crystal would distort, unless zero-point motion or heat holds it. The ions' response is given only at a minimum. That vibration's kinetic energy is 60% Nb and 39% Ti. Moving the atoms along the vibration at 92i cm⁻¹ would lower the space group to Cm or Pc, or further, depending on how its components are combined."]}, "run_times": {"this_property": ["r²SCAN DFPT Raman tensors and χ⁽²⁾ with their ground state (18 atoms, 75 k-points, further k-points of its own for the field's response): 66 s on 16 vCPUs (Intel Xeon).", "r²SCAN DFPT Γ-point phonons, permittivity and Born charges with their ground state (18 atoms, 72 k-points, further k-points of its own for the field's response): 56 s on 16 vCPUs (Intel Xeon).", "Together these used 33 vCPU-minutes."]}}